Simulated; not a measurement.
{"formula": "CaIr2Al10", "space_group": "Cmcm", "property": "orbital make-up of the electronic states", "method": {"name": "r²SCAN, with Löwdin's projections of the states", "program": "our DFT code", "known_error": "In our tests on 61 crystals, our DFT code and VASP agreed within 0.05 eV on a centre and 1 point on a share nine times in ten, but another choice of orbitals often changes a share by 10 to 60% of itself, and typically moves a centre by 0.1 eV, or by 0.3 for an early metal's d and 0.7 for a metal's p."}, "notes": ["Our DFT code projects the states on free atoms' orbitals, made orthogonal by Löwdin's method, and our own script averages over energy, so counts and shares are approximate.", "A shell's centre is the mean energy of the middle 80% of its filled states, over all its element's atoms, and its marks are the means around their 10% and 90% points. Its count includes its share of the bonds, so a formally empty shell has one too.", "Energies are from the Fermi level, and states are counted down to −12 eV, or −17 for Al 3p. A shell may have gaps between its marks, so its centre is a mean and needn't be a level. Weight in a distant band can pull a mark far out, and the centre too.", "Densities of states are of both spins, and are converged to about 5%, except beside narrow peaks and in dips. Those at the Fermi level are averaged over about 0.1 eV, so beside a steep edge they take in its tail.", "The rest of the states lies in shells that aren't named, such as most elements' outer s, or in no orbital, as between the atoms. Most metals' empty p shells aren't projected on, so their neighbours' counts and shares take in part of that weight.", "The empty d shell of Ca is projected on for the shares, and not for the counts.", "The d shell of Ca is wide enough to take in part of the neighbours' states, so its weight at the Fermi level can be too high.", "These states are calculated without spin–orbit coupling, which would split Ir 5d."], "values": {"filled_shells": {"Ir 5d": {"electrons_per_atom": 8.2, "centre_eV": -4.02, "lower_mark_eV": -6.1, "upper_mark_eV": -1.9}, "Al 3p": {"electrons_per_atom": 2.2, "centre_eV": -4.41, "lower_mark_eV": -8.8, "upper_mark_eV": -1.2}}, "states_at_the_fermi_level_per_eV_per_atom": 0.15, "mean_states_per_eV_per_atom_in_ranges_from_the_fermi_level": {"−1.5 to 0 eV": 0.26, "−0.3 to 0 eV": 0.16, "0 to 0.3 eV": 0.19, "0 to 1.5 eV": 0.33}, "shares_at_the_fermi_level_percent": {"Al 3p": 54, "Ir 5d": 15, "Ca 3d": 8, "the rest": 24}, "states_at_the_fermi_level_per_eV_per_atom_of_its_element": {"Ca 3d": 0.16, "Ir 5d": 0.15, "Al 3p": 0.11}}, "structure": {"cell": {"a": 9.055, "b": 10.251, "c": 9.076}, "sites": [["Ca", "4c", 0, 0.1265, 0.25], ["Ir", "8d", 0.25, 0.25, 0], ["Al", "8e", 0.2225, 0, 0], ["Al", "8f", 0, 0.1581, 0.6018], ["Al", "8f", 0, 0.3789, 0.0531], ["Al", "8g", 0.1479, 0.6279, 0.25], ["Al", "8g", 0.2235, 0.3661, 0.25]], "relaxed_in": "r²SCAN", "starting_structure": "a calculated one from the Alexandria database"}, "ground_state": {"method": "r²SCAN", "program": "our DFT code", "energy_above_hull_meV_per_atom": 0, "magnetic_order": "none"}, "notes_on_the_results": {"notes": ["Within 1.5 eV of the Fermi level the density of states, per eV and atom and averaged over about 0.1 eV, is highest (0.48) at +1.30 eV. Within 1.5 eV of the Fermi level it is lowest (0.14) at −0.05 eV."]}, "run_times": {"this_property": ["Our DFT code, r²SCAN single point with density of states, 2 runs (26 atoms, 144 k-points, 800-point k-mesh for the density of states): 51 to 57 s each on 16 vCPUs (AMD EPYC).", "Of these, the runs added for the analysis of the shells (methods run: r²SCAN) used 14 vCPU-minutes.", "Of these, the runs added for the analysis of the Fermi level (methods run: r²SCAN) used 15 vCPU-minutes.", "A calculation may also rest on runs that weren't added for it."]}}